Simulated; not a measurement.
{"formula": "Rb5AsS4F2", "space_group": "Amm2", "property": "effective masses", "method": {"name": "r²SCAN+rVV10 without spin–orbit coupling or phonons, as the bare bands' conductivity masses, averaged over each edge's carriers at 300 K", "program": "The DFT code and BoltzTraP2 26.3.1", "known_error": "We have no test on bands as narrow as its holes', whose masses depend strongly on the functional, and whose real carriers often hop as small polarons, while in our tests the electrons' masses of 12 semiconductors were 8% off HSE06's."}, "notes": ["A carrier's mass is the harmonic mean over directions.", "The distance to the next band is the least at one k-point, among the states within 0.1 eV of the edge.", "Values are capped at 50 mₑ. A heavier mass is only rough, and the interpolation's noise can make it far too light.", "Coordinates of k are in the reciprocal axes of the conventional cell.", "The remaining notes are on the crystal's structure and ground state.", "The gap in r²SCAN+rVV10 is typically 20 to 30% too narrow, by our tests."], "structure": {"cell": {"a": 8.505, "b": 11.821, "c": 7.351}, "sites": [["Rb", "2a", 0, 0, 0], ["Rb", "8f", 0.2268, 0.2034, 0.3913], ["As", "2b", 0.5, 0, 0.8922], ["S", "4c", 0.2914, 0, 0.72], ["S", "4e", 0.5, 0.1457, 0.0713], ["F", "4d", 0, 0.2101, 0.1285]], "relaxed_in": "r²SCAN+rVV10", "starting_structure": "a calculated one from the Alexandria database"}, "values": {"electron_mass_mₑ": 1.1, "electron_masses_by_direction_mₑ": {"along a": 0.7, "along b": 1.2, "along c": 1.8}, "electron_density_of_states_mass_mₑ": 1.1, "effective_density_of_conduction_states_at_300_K_per_cm3": 2.9e+19, "conduction_bottom_at": "zone-boundary point k = (0, 1, 0)", "distance_to_the_next_conduction_band_eV": 1.56, "hole_mass_mₑ": 7.3, "hole_masses_by_direction_mₑ": {"along b": 3.3, "along c": 9.5, "along a": "over 50"}, "hole_density_of_states_mass_mₑ": 8.3, "effective_density_of_valence_states_at_300_K_per_cm3": 6e+20, "valence_top_at": "zone-boundary point k = (0.5, 1, 0)", "distance_to_the_next_valence_band_eV": 0.06}, "ground_state": {"method": "r²SCAN+rVV10", "program": "dft", "energy_above_hull_meV_per_atom": 79, "magnetic_order": "none"}, "notes_on_the_results": {"notes": ["The valence band comes within 0.02 eV of its top at the zone-boundary point k = (0, 1, 0) too.", "Holes, whose edge lies at the zone-boundary point k = (0.5, 1, 0): 3.32 mₑ along b, 9.48 along c and 470 along a, with a harmonic mean of 7.33. Their band comes within 0.02 eV of that edge at the zone-boundary point k = (0, 1, 0), where the gap counts as direct. Their density-of-states mass, with all bands and valleys, is 8.33 mₑ. At the edge's own wavevector, the next band lies 0.24 eV lower. Among the states within 0.1 eV of the edge, that vertical distance falls to about 0.06 eV."]}, "run_times": {"this_property": ["r²SCAN+rVV10 single point with band energies, 5 runs (12 atoms, 36 k-points): from 9 s (bands at 34 k-points) to 41 s (bands at 320 k-points) on 16 vCPUs (Intel Xeon), summing to 1.9 min.", "BoltzTraP2, band interpolation and Boltzmann transport (12 atoms, 4 bands, 353 irreducible k-points): 4 s on 4 vCPUs (AMD EPYC).", "Together these used 31 vCPU-minutes."]}}